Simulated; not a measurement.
{"formula": "HgCd2O3", "space_group": "R-3m", "property": "point defect", "of": {"defect": "Cd vacancy"}, "method": {"name": "r²SCAN supercell at one k-point, searched from several starting structures in PBEsol, corrected for its size, and set against HSE06's band edges", "program": "VASP 6.6.1, with our DFT code for the band edges and the permittivity, and pydefect 0.10.1 for the correction", "known_error": "This sort of defect wasn't checked systematically, but donors' levels deeper than 0.1 eV were 0.4 eV from measured ones on average, and anion vacancies' 0.6 eV, and localised holes were up to 0.8 eV too deep; formation energies were 0.5 eV off for Schottky and Frenkel pairs, nearly all in halides, and a like calculation of neutral oxygen vacancies was 0.8 eV off."}, "notes": ["Charges from +4 to −2 were calculated, in a supercell of 54 atoms whose images lie 10.3 Å apart. There, at one mean-value k-point, away from Γ, VASP relaxed 41 defect structures with PBEsol, and then, with r²SCAN, the best at each charge that the defect held. A relaxation stops, often at its first step in the second functional, once it is predicted to gain under 4 meV more in the first or 8 meV in the second, and that gain is counted. One that runs out of steps may have up to 50 meV left. The size correction (after Kumagai and Oba) uses a static permittivity of 11.8 to 12.6 by axis.", "At a charge of 0 or above, the vacancy's holes can bond the anions around it in many ways. So further starting structures brought those anions together, or moved one towards the empty site. The most promising new structures, if any, were also relaxed in r²SCAN, and count where it finds them clearly lower. A still lower one isn't ruled out.", "Each charge's spin was chosen at a k-point that splits degenerate levels, and in PBEsol unless another came close there, so a higher one may be the true one. Only the nearest neighbours are listed, so longer bonds may be left out.", "The remaining notes are on the crystal's structure and ground state.", "The gap of an oxide of Zn, Cd, In or tetravalent Sn in r²SCAN is often half the real one."], "caution": "Some of these results are doubtful; see the notes after them.", "structure": {"cell": {"a": 3.42, "c": 26.827}, "sites": [["Hg", "3a", 0, 0, 0], ["Cd", "6c", 0, 0, 0.2161], ["O", "3b", 0, 0, 0.5], ["O", "6c", 0, 0, 0.0736]], "relaxed_in": "r²SCAN", "starting_structure": "a calculated one from the Alexandria database"}, "values": {"host_band_gap_eV": 1.31, "stable_charges": [2, -1, -2], "further_charges_may_be_stable": true, "transition_levels": [{"charges": "+2/-1", "above_valence_band_eV": 0.57, "below_conduction_band_eV": 0.75}, {"charges": "-1/-2", "above_valence_band_eV": 0.73, "below_conduction_band_eV": 0.58}], "formation_energy_with_fermi_level_at_valence_band_top_eV": {"+2": 3.12, "+1": 3.71, "0": 4.6, "-1": 4.82, "-2": 5.55}, "formation_energy_with_fermi_level_in_mid_gap_eV": 4.16, "growth_for_these_energies": {"chemical_potentials_from_elements_at_0_K_eV": {"Cd": -1.61}, "in_equilibrium_with": ["the phases into which the crystal would decompose, in its place", "elemental Hg", "solid CdO from the Materials Project", "solid HgCdO₂ from the Materials Project"]}, "unpaired_electrons": {"+2": 2, "-1": 1, "-2": 0}, "capture_of_a_carrier": {"charge_before": 2, "captures": "electron", "zero_phonon_line_eV": 0.72, "relaxation_energy_eV": 0.8, "mean_phonon_energy_meV": 42, "huang_rhys_factor": 19.0, "classical_barrier_to_nonradiative_capture_eV": 0.0, "emission_peak_if_radiative_eV": null, "emission_width_at_300_K_eV": null}}, "ground_state": {"method": "r²SCAN", "program": "our DFT code", "energy_above_hull_meV_per_atom": 7, "magnetic_order": "none"}, "notes_on_the_results": {"notes": ["Aligned by the mean electrostatic potential, HSE06's valence-band top lies 0.66 eV below r²SCAN's, and its conduction-band bottom 0.26 eV above r²SCAN's, whose gap is 0.39 eV with the supercell's settings. These values leave out spin–orbit coupling, which widens the ground state's gap by 0.03 eV. Unless it is said below, a deep level stays put while those edges move, so its depth changes by that edge's shift.", "The level (+2/−1) takes more than one electron at once (negative U), and there the charge +1 lies 0.03 eV higher and 0 lies 0.35 eV higher. At the level (−1/−2) the hole is localised on and around one O (one with 5 Cd neighbours), though it is at the point of spreading. Its energy is taken from the orbital that it empties, in the distorted cell with that orbital filled, since r²SCAN would spread it out, and moves with the valence-band top from r²SCAN to HSE06. In our tests holes that spread this far over their neighbours came out 0.2 to 0.3 eV too deep in a cell of the usual size.", "At a charge of −2, its 6 nearest O (at first 2.30 to 2.38 Å away) move about 0.15 Å outwards. At a charge of +2, with two unpaired electrons and 86% of the atoms' spin on two O, one O atom nearby moves 1.3 Å towards the site, and then has 1 O at 1.25 Å, while one other O atom moves 1.3 Å towards the site. At a charge of −1 the defect has the localised hole. 30% of its orbital is on one O, with 37% in all on four more O and 13% on one Cd, up to 4.4 Å away. The first O's 5 bonds to Cd, of 2.23 to 2.33 Å, change by between −0.03 and +0.09 Å.", "At a charge of 0 it or the atoms near it can rearrange, but the best such structure that was found misses being stable by 0.35 eV where it comes nearest: one O atom nearby moves 1.0 Å towards the site, and then has 1 O at 1.50 Å, while 2 other O atoms move 0.5 to 0.8 Å towards the site.", "By these energies the crystal can't form from O₂ at 1000 K and 1 bar (−1.10 eV for O), so, of the growths that its competing phases allow, the one that needs the least of that gas is taken, whether or not it is the best. These energies put the crystal 7 meV per atom above its competing phases of other formulas, which is within the functional's error, so it is taken as level with them, which narrows the chemical potentials' range or fixes them.", "At a charge of +2 the defect can capture an electron from the conduction-band bottom, which frees 0.72 eV. The atoms then move, by 4.6 amu^½ Å in mass-weighted distance, and give 0.80 eV to phonons, which is more than that, so it gives off no light. Of that relaxation, 0.18 eV is the correction for the cell's size, mostly for the ions' polarisation beyond it. The motion and its forces are only those within the cell. By the forces that set off that motion, the phonons' mean energy is 42 meV, and so the Huang–Rhys factor is 19. The two states' parabolas cross 0.00 eV up, which is the classical barrier to capture without light. Any error in HSE06's gap passes into these energies. This capture is at the level (+2/+1), 0.60 eV above the valence-band top and 0.72 eV below the conduction-band bottom. That isn't among the levels above, since the state at a charge of +1 misses being stable by 0.03 eV where it comes nearest. In that state, with one unpaired electron and 93% of the atoms' spin on two O, one O atom nearby moves 1.1 Å towards the site, and then has 1 O at 1.36 Å, while one other O atom moves 1.1 Å towards the site. Stiff modes rule the phonons' mean energy, so the Huang–Rhys factor is a lower bound. In our tests in GaN, this method's emission peaks were 0.15 to 0.9 eV too low.", "With the Fermi level at the valence-band top, Hg on Cd's site and a distant vacancy of Hg together cost 2.2 eV less, so there this vacancy may turn into such a pair.", "With the Fermi level at the valence-band top, the formation energy is 4.98 eV at a charge of +4. By these runs that charge is never stable, and in a larger cell the defect may not keep it."]}, "run_times": {"this_property": ["Our DFT code, r²SCAN single point (6 atoms, 98 k-points): 15 s on 4 vCPUs (Intel Xeon).", "Our DFT code, HSE06 single point with band energies, 2 runs (6 atoms, 169 k-points): 24 s (bands at 1 k-point) and 40 s (bands at 3 k-points) on 16 vCPUs (AMD EPYC).", "Our DFT code, r²SCAN single point with band energies (6 atoms, 432 k-points, bands at 4 k-points): 6 s on 4 vCPUs (AMD EPYC).", "Our DFT code, r²SCAN DFPT Γ-point phonons, permittivity and Born charges with their ground state (6 atoms, 512 k-points, 1,352-point k-mesh for the density and further k-points of its own for the field's response): 15 min on 4 vCPUs (Intel Xeon Platinum 8488C).", "pydefect, finite-size charge corrections, 50 runs: 2 to 3 s each on 4 vCPUs, summing to 1.7 min.", "Its runs, timed or not, include those on the perfect crystal, and any on an element, but not those behind its hull of competing phases."]}}